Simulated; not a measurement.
{"formula": "Li2CuF4", "space_group": "P4_122", "property": "magnetic ground state among collinear orders", "method": {"name": "r²SCAN", "program": "dft", "known_error": "On insulators without a U in our tests, it told rightly whether a magnet has a net moment or is an antiferromagnet in 124 of 135, missed measured ordered moments by 0.4 μB on average, and gave an order to 9 of 22 that really have none. Its competing phases and elements may have used any of our builds. Put on one zero, their energies agreed within 0.13 meV per atom in nine of ten, but about one magnetic run in fifty ended in another state."}, "notes": ["The moments are spins alone, and a site's is that within a sphere whose radius is about 0.4 of its atom's shortest bond.", "A label such as F1 counts that element's sites, in the structure's order."], "caution": "Some of these results are doubtful; see the notes after them.", "structure": {"cell": {"a": 5.691, "c": 8.89}, "sites": [["Li", "4a", 0, 0.2357, 0], ["Li", "4c", 0.2551, 0.2551, 0.375], ["Cu", "4b", 0.5, 0.2361, 0], ["F", "8d", 0.0073, 0.2546, 0.7587], ["F", "8d", 0.2561, 0.4701, 0.0058]], "relaxed_in": "r²SCAN", "starting_structure": "a calculated one from the Alexandria database"}, "values": {"magnetic_order": "antiferromagnetic", "kind_of_order_is_decided_in_this_method": true, "net_moment_μB_per_formula_unit": 0.0, "site_moments_μB": {"Cu": [0.77, -0.77], "F1": [0.06, -0.06], "F2": [0.05, -0.05]}, "list_of_orders": [{"order": "the ground state's order (spins opposed in none of the Cu–Cu pairs at 3.07 Å, all at 4.97 Å and all at 5.19 Å)", "energy_meV_per_magnetic_atom": -1.7}, {"order": "spins opposed in half of the Cu–Cu pairs at 3.07 Å, half at 4.97 Å and none at 5.19 Å", "energy_meV_per_magnetic_atom": -1.5}, {"order": "spins opposed in all of the Cu–Cu pairs at 3.07 Å, none at 4.97 Å and all at 5.19 Å", "energy_meV_per_magnetic_atom": -1.3}, {"order": "spins opposed in none of the Cu–Cu pairs at 3.07 Å, half at 4.97 Å and half at 5.19 Å", "energy_meV_per_magnetic_atom": -0.8}, {"order": "parallel spins", "energy_meV_per_magnetic_atom": 0}]}, "ground_state": {"method": "r²SCAN", "program": "dft", "energy_above_hull_meV_per_atom": 8}, "notes_on_the_results": {"notes": ["By their coarse meshes of k-points, the list's energies can be several meV off.", "Spins are parallel out to 3.07 Å, and opposed in all of the Cu–Cu pairs at 4.97 Å and in all at 5.19 Å. The spins form (110) layers 1.9 to 2.1 Å apart, two up and two down.", "This is the lowest state found from ten collinear starts. The list's distances and energies, per Cu, are from rougher runs with fewer k-points, on the structure relaxed from parallel spins. With the full k-points, and relaxed only where that promised a gain, this state lies 1.7 meV per Cu below parallel spins. Relaxing this order promised next to no gain, so its structure is the one to which the parallel start relaxed. The list leaves out further states, from −0.4 up.", "Without a U, the gap in r²SCAN of a compound with moments on an open d shell can be several times too narrow."]}}